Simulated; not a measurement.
{"formula": "LaZnGa", "space_group": "P6_3/mmc", "property": "surface energy and work function", "of": {"face": "(0 0 0 1)", "termination": "half a plane of La, with ZnGa at 2.01 Å beneath it as cut"}, "method": {"name": "r²SCAN on a slab", "program": "dft", "known_error": "In our r²SCAN tests, work functions were 0.2 eV too low on average and up to 0.7 (37 faces of 16 crystals), and five elements' mean surface energies within 21% of measurement; compounds' are untested."}, "notes": ["The surface stress is rough: in our test on one face of a metal, it went from 0.8 to 1.9 N/m with the mesh and the thickness.", "The cut leaves half of one plane on each side, and a face that ends in a whole plane can have very different values.", "The cut breaks 17.2 La–Ga (3.28 Å), 17.2 La–Zn (3.28 Å) and 5.7 La–La (4.02 Å) bonds per nm², for the two new faces together.", "The slab is bare and stoichiometric. A learned potential (PET-OMat) chose its cut and starting positions, from which r²SCAN relaxed it, with its middle held. A reconstruction may have been missed, and no other thickness was tried.", "The remaining notes are on the crystal's structure and ground state.", "A real form can lie above another if it is made at high pressure or temperature. DFT can also misrank two forms, as r²SCAN puts rutile above anatase, and hcp Co above bcc."], "caution": "Some of these results are doubtful; see the notes after them.", "structure": {"cell": {"a": 4.493, "c": 8.049}, "sites": [["La", "2a", 0, 0, 0], ["Zn", "2c", "1/3", "2/3", 0.25], ["Ga", "2d", "1/3", "2/3", 0.75]], "relaxed_in": "r²SCAN", "starting_structure": "a calculated one from the Materials Project", "slab": {"atoms": 24, "thickness_A": 16.1, "surface_cell": {"a": 4.49, "b": 7.78, "gamma": 90.0}}}, "values": {"surface_energy_J_per_m2": 1.16, "work_function_eV": 1.93, "tensile_surface_stress_averaged_over_directions_N_per_m": 0.4, "outer_atoms_move_out_from_slab_middle_A": {"La": -0.34}}, "ground_state": {"method": "r²SCAN", "program": "dft", "energy_above_hull_meV_per_atom": 24, "magnetic_order": "none"}, "notes_on_the_results": {"notes": ["Relaxed in a learned potential, the crystal itself gains a little by distorting, which may have lowered this surface energy by up to 0.05 J/m².", "Another cut of this face gives 1.16 J/m², as the mean of its two sides.", "The remaining notes are on the crystal's structure and ground state.", "The crystal lies 24 meV per atom above another structure of this formula, one built by analogy with a form of ErZnGa, in space group P6_3mc."]}, "run_times": {"this_property": ["The learned potential PET-OMat, first guess at the structure, which DFT may not use (6 atoms): 11 s on 4 vCPUs (AMD EPYC).", "The learned potential PET-OMat, screening and relaxations of candidate slabs, 3 runs (at most 112 atoms): from 33 s (1 face) to 5.0 min (13 faces) on 16 vCPUs, summing to 6.7 min.", "r²SCAN relaxation in a fixed cell, 5 runs (cell with vacuum): from 23 s (12 atoms, 81 k-points, 6 steps) to 81 s (24 atoms, 45 k-points, 5 steps) on 16 vCPUs (AMD EPYC), summing to 4.0 min.", "r²SCAN single point, 5 runs: from 16 s (12 atoms, 819 k-points) to 94 s (24 atoms, 91 k-points, cell with vacuum) on 16 vCPUs (AMD EPYC), summing to 3.8 min.", "r²SCAN single point, 4 runs: from 17 s (6 atoms, 1,521 k-points) to 1.9 min (6 atoms, 1,560 k-points) on 4 vCPUs (AMD EPYC), summing to 4.0 min.", "Together these used 4.1 vCPU-hours.", "These runs were for 5 cuts of its faces together."]}}